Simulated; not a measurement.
{"material": "P6₃/mmc Ti₂GaN(0001) on Pm-3m TmTl(111)", "family": "joints between two conductors", "design": {"substrate": "TmTl", "film": "Ti2GaN", "fit": 1}, "method": "One abrupt interface between two stoichiometric slabs in vacuum, at 0 K, with the film strained to the substrate. Indices are on the axes of each space group's standard setting. Each crystal was relaxed beforehand in r²SCAN+rVV10 in VASP. The learned potential PET-MAD ranked its faces and endings, and with D3 chose the arrangement, and but for magnetic metals and some other magnets set the film's thinning and inner displacements and each slab's far face, which DFT holds as they are. r²SCAN+rVV10 in our DFT code (PAW, 480 eV, dipole correction) relaxed up to 6 Å on each side of the interface, and the same atoms of each slab alone, for up to three pairs of endings. The values are those of the pair with the highest work of separation less the cost of its two cuts, which is the potential's less what the bare slabs gain in DFT.", "check_against_measurements": {"summary": "The works were compared with published values for 30 pairs. The 6 pairs of solid elements, whose values rest on estimated surface energies, were 0.27 J/m² off (root mean square), but the 24 of a metal on a carbide, nitride or boride, mostly measured as liquid drops and then raised by 28% (the median by which the solid metals' calculated surface energies exceed their liquids' measured surface tensions), were 1.3 J/m² too high on average, and their differences hardly beat predicting none (1.15 against 1.26 J/m²). The work functions of 41 faces, nearly all of elements, were 0.31 eV off, and 0.11 eV too low on average. Works between other compounds, and the distance, are unchecked. About a fifth of the library was added after this comparison: most of its magnets, ordered alloys and semimetals, every crystal of over 24 atoms, and those with Pr, Nd or a noble gas.", "properties": {"work of separation": {"bar": "missed, with an error in a change of 1.18 J/m², against a bar of 0.45 and 1.44 for predicting no change", "least_change_taken_as_resolved": "1.45 J/m²"}, "contact potential": {"bar": "missed, with an error in a change of 0.41 eV, against a bar of 0.30 and 0.82 for predicting no change", "least_change_taken_as_resolved": "0.45 eV"}}}, "known_limit": "Where our DFT code holds a lanthanide's 4f shell in the core, it uses pslibrary's PAW files with an added f projector. That projector was set by agreement with VASP, so a repeat in VASP isn't wholly independent.", "warnings": ["The 4f electrons of Tm are held in the core, as for a trivalent atom, by pslibrary's PAW files with an added f projector that was set by agreement with VASP.", "Nothing tests how far the two crystals would react in time, or whether this interface could be grown. Other faces, endings or oxygen contents can give very different values."], "substrate": {"formula": "TmTl", "space_group": "Pm-3m", "lattice_lengths_A": [3.707, 3.707, 3.707], "face": "(111)", "cells_in_the_ending": 1, "outer_planes_before_relaxing": "Tl, Tm at 1.1 Å, Tl at 2.1 Å", "on_the_relaxed_bare_face": "each element's outermost atom lies at a depth of 0.0 Å for Tl and 1.1 Å for Tm", "bare_work_function_eV": 4.24}, "film": {"formula": "Ti2GaN", "space_group": "P6_3/mmc", "lattice_lengths_A": [2.993, 2.993, 13.243], "face": "(0001)", "cells_in_the_ending": 1, "outer_planes_before_relaxing": "Ti, N at 1.2 Å, Ti at 2.3 Å", "on_the_relaxed_bare_face": "each element's outermost atom lies at a depth of 0.0 Å for Ti, 1.1 Å for N and 4.4 Å for Ga", "note": "The lattice lengths are the unstrained crystal's, and the bare levels the strained film's.", "bare_work_function_eV": 4.89}, "fit": "3 cells of Ti₂GaN(0001) on 1 of TmTl(111), with [01-10] along [10-1], in 23.8 Å² and 36 atoms; the film is strained by +1.1% and +1.1% in the plane and −0.6% along its normal", "values": {"work_of_separation_J_per_m2": 2.92, "shortest_distance_across_A": 2.9, "contact_potential_eV": 0.64}, "standard_errors": {}, "definitions": {"work_of_separation_J_per_m2": "The energy to part the interface into two relaxed slabs, with the film still strained.", "shortest_distance_across_A": "The shortest distance between an atom of the substrate and one of the film.", "contact_potential_eV": "The film's work function less the substrate's, on the bare faces that join."}, "search": ["the learned potential PET-MAD, with D3's dispersion, relaxed 32 placings of 4 pairs of endings, and has a work of separation of 3.19 J/m² for this one", "TmTl ends, before relaxing and in one cell of its face, in Tl, Tm at 1.1 Å, Tl at 2.1 Å", "Ti₂GaN ends, before relaxing and in one cell of its face, in Ti, N at 1.2 Å, Ti at 2.3 Å", "the potential has no spin, and was given Y in place of Tm"], "other_endings": ["in the same DFT with TmTl ending in Tm, Tl at 1.1 Å, Tm at 2.1 Å, which ranks 0.24 J/m² behind: contact potential +1.82 eV and work of separation 2.70 J/m², with a bare work function of 3.07 eV for TmTl and Ti–Tl nearest across (its joined cell's furthest atom, of Tl, moved 0.69 Å; less sure, for a slab that may have changed form)", "in the same DFT with TmTl ending in Tm, Tl at 1.1 Å, Tm at 2.1 Å and Ti₂GaN ending in Ga, Ti at 2.2 Å, which ranks 0.28 J/m² behind: contact potential +1.15 eV and work of separation 2.65 J/m², with a bare work function of 3.07 eV for TmTl, a bare work function of 4.22 eV for Ti₂GaN and Ga–Tm nearest across (its joined cell's furthest atom, of Ga, moved 0.80 Å)"], "bonding": "shortest distance across 2.90 Å (Ti–Tl, the film's atom first); contacts within 1.17 times their covalent radii and 0.7 Å of both atoms' shortest: Ti–Tl 12.6 per nm² at 2.90–2.91 Å, Ti–Tm 12.6 per nm² at 3.38–3.39 Å", "structure": {"cell_A": [[5.243, 0.0, 0.0], [-2.621, 4.541, 0.0], [0.0, 0.0, 38.4]], "symbols": "Tm Tl Tm Tl Tm Tl Tm Tl Tm Tl Tm Tl Ga Ti N Ti Ga Ti N Ti Ga Ti N Ti Ga Ti N Ti Ga Ti N Ti Ga Ti N Ti", "substrate_atoms": 12, "positions_from_the_learned_potential_A": [[0.0, 0.0, 6.76], [0.0, 3.03, 7.29], [2.62, 1.51, 8.68], [0.0, 0.0, 9.88], [-0.0, 3.03, 10.89], [2.62, 1.51, 12.05], [-0.0, 0.0, 13.12], [-0.0, 3.03, 14.3], [2.62, 1.51, 15.32], [5.23, 0.0, 16.51], [-0.01, 3.02, 17.79], [2.61, 1.52, 18.42], [0.01, 3.05, 31.64], [1.75, 0.02, 29.49], [3.5, 0.02, 28.35], [-0.0, 3.05, 27.21], [1.75, 0.03, 25.08], [-0.0, 3.05, 22.96], [3.49, 0.03, 21.82], [-0.86, 4.54, 20.7], [0.01, 0.02, 31.64], [-0.87, 1.54, 29.49], [0.87, 1.54, 28.35], [-0.0, 0.02, 27.21], [-0.87, 1.54, 25.08], [-0.0, 0.02, 22.94], [0.89, 1.54, 21.82], [-0.86, 1.56, 20.7], [2.63, 1.53, 31.64], [1.75, 3.05, 29.49], [-1.75, 3.05, 28.35], [2.62, 1.54, 27.21], [1.75, 3.05, 25.08], [2.62, 1.54, 22.95], [-1.75, 3.04, 21.82], [1.72, 3.05, 20.7]], "relaxed_positions_A": [[0.0, 0.0, 6.76], [0.0, 3.03, 7.29], [2.62, 1.51, 8.68], [0.0, 0.0, 9.88], [-0.0, 3.03, 10.89], [2.62, 1.51, 12.05], [0.0, 0.0, 13.12], [0.0, 3.04, 14.24], [2.63, 1.52, 15.26], [5.24, 0.01, 16.4], [0.0, 3.03, 17.69], [2.63, 1.52, 18.3], [0.01, 3.04, 31.55], [1.75, 0.02, 29.41], [3.5, 0.02, 28.26], [0.0, 3.05, 27.12], [1.75, 0.02, 25.0], [0.0, 3.05, 22.86], [3.48, 0.02, 21.71], [-0.88, 4.53, 20.6], [0.01, 0.02, 31.55], [-0.87, 1.53, 29.41], [0.88, 1.53, 28.26], [0.0, 0.02, 27.12], [-0.87, 1.54, 25.0], [0.0, 0.02, 22.85], [0.89, 1.54, 21.71], [-0.85, 1.54, 20.6], [2.63, 1.53, 31.55], [1.75, 3.05, 29.41], [-1.75, 3.05, 28.26], [2.62, 1.53, 27.12], [1.75, 3.05, 25.0], [2.62, 1.53, 22.85], [-1.74, 3.03, 21.71], [1.73, 3.07, 20.6]], "largest_force_eV_per_A": 0.028}, "run_times": ["structure search with the learned potential PET-MAD and D3 (36 atoms): 77 s on 16 vCPUs (AMD EPYC).", "r²SCAN+rVV10 relaxation of a slab in our DFT code, 7 runs (12 to 36 atoms): 23 to 103 s each on 16 vCPUs (AMD EPYC).", "r²SCAN+rVV10 single point of a slab in our DFT code, 7 runs (12 to 36 atoms): 14 to 95 s each on 16 vCPUs (AMD EPYC)."]}